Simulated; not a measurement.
{"formula": "YbB2", "space_group": "P6/mmm", "property": "electric field gradients and quadrupole couplings", "method": {"name": "r²SCAN", "program": "dft", "known_error": "In our tests on 74 crystals, none a known magnet or with a U, 83 quadrupole couplings lay typically 10% from the measured ones, but small ones can be far off, and in four salts with nearly degenerate d orbitals Fe's Mössbauer splittings were mostly 1.6 to 3 times too large."}, "notes": ["The gradients are for atoms at rest. Vzz is the tensor's principal value of largest size. A coupling is the size of eQVzz/h, for the isotope's tabulated quadrupole moment Q (Stone, IAEA, INDC(NDS)-0833, 2021).", "Spin–orbit coupling is left out, which can move the gradients at and beside Yb. In our tests it moved some heavy elements' by next to nothing, and Bi's in Bi₂Se₃ by over half.", "The gradients are those of the magnetic state, whose order, uneven filling of the orbitals or slight distortion can give a site a gradient or an asymmetry that the structure's symmetry forbids. Where it makes a site's atoms differ, the largest is given. An NQR line leaves out the hyperfine field of that order, which would split it.", "The remaining notes are on the crystal's structure and ground state.", "r²SCAN binds trivalent Yb too weakly, by about 0.6 eV for each Yb atom beyond its usual error, and divalent YbCl₂ by 0.4, in our tests against measurement. It also puts Yb's filled 4f levels too high, which narrows the gap of a compound of divalent Yb or closes it."], "caution": "The crystal's structure or ground state is in some doubt; see the notes after the results.", "structure": {"cell": {"a": 3.237, "c": 3.822}, "sites": [["Yb", "1a", 0, 0, 0], ["B", "2d", "1/3", "2/3", 0.5]], "relaxed_in": "r²SCAN", "starting_structure": "a measured one from the Crystallography Open Database"}, "values": {"sites": {"Yb": {"Vzz_1e21_V_per_m2": null}, "B": {"Vzz_1e21_V_per_m2": 0.54, "asymmetry": 0.0, "Vzz_axis": "along c", "isotope": "11B", "quadrupole_coupling_size_MHz": 0.534, "highest_NQR_line_MHz": 0.267}}}, "ground_state": {"method": "r²SCAN", "program": "dft", "energy_above_hull_meV_per_atom": 16, "magnetic_order": "antiferromagnetic", "kind_of_order_is_decided_in_this_method": false}, "notes_on_the_results": {"notes": ["In 10²¹ V/m², Vzz comes out as +1.11 (asymmetry 0.53) at Yb. That isn't given as a value, since the f shell may be partly filled, and this calculation can't be relied on for which of its orbitals are filled.", "By Löwdin's projections, B's p orbital along the axis of Vzz holds 0.82 electrons, and the two across it 0.82 each on average. These counts move charge from anions to cations, so they compare only between sites with like neighbours, and to about 0.03 electron. In our tests an imbalance of under 0.2 electron followed the gradient poorly.", "The remaining notes are on the crystal's structure and ground state.", "The magnetic order is undecided, since the lowest states are too close to rank with confidence. DFT often gives a metal weak moments that the real one lacks, so this one's may not be real.", "Spin–orbit coupling takes the ground state's density of states at the Fermi level from 1.57 to 2.02 per eV per atom. So large a change may come from a sharp peak, and is then unreliable.", "Spin–orbit coupling takes the ground state's largest spin moment from 0.38 to 0.20 μB."]}, "run_times": {"this_property": ["r²SCAN single point with electric field gradients, 2 runs (6 atoms, spin-polarised): 44 s (2,688 k-points) and 65 s (5,400 k-points) on 16 vCPUs (AMD EPYC).", "r²SCAN single point (6 atoms, 3,672 k-points, spin-polarised): 61 s on 16 vCPUs (AMD EPYC).", "Together these used 45 vCPU-minutes."]}}